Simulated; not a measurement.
{"formula": "SrMg2Sn2", "space_group": "P2_1/m", "property": "orbital make-up of the electronic states", "method": {"name": "r²SCAN, with Löwdin's projections of the states", "program": "our DFT code", "known_error": "In our tests on 61 crystals, our DFT code and VASP agreed within 0.05 eV on a centre and 1 point on a share nine times in ten, but another choice of orbitals often changes a share by 10 to 60% of itself, and typically moves a centre by 0.1 eV, or by 0.3 for an early metal's d and 0.7 for a metal's p."}, "notes": ["Our DFT code projects the states on free atoms' orbitals, made orthogonal by Löwdin's method, and our own script averages over energy, so counts and shares are approximate.", "A shell's centre is the mean energy of the middle 80% of its filled states, over all its element's atoms, and its marks are the means around their 10% and 90% points. Its count includes its share of the bonds, so a formally empty shell has one too.", "Energies are from the Fermi level, and states are counted down to −17 eV. A shell may have gaps between its marks, so its centre is a mean and needn't be a level. Weight in a distant band can pull a mark far out, and the centre too.", "Densities of states are of both spins, and are converged to about 5%, except beside narrow peaks and in dips. Those at the Fermi level are averaged over about 0.1 eV, so beside a steep edge they take in its tail.", "The rest of the states lies in shells that aren't named, such as most elements' outer s, or in no orbital, as between the atoms. Most metals' empty p shells aren't projected on, so their neighbours' counts and shares take in part of that weight.", "The empty d shell of Sr is projected on for the shares, and not for the counts.", "The d shell of Sr is wide enough to take in part of the neighbours' states, so its weight at the Fermi level can be too high.", "These states are calculated without spin–orbit coupling, which would split Sn 5p."], "caution": "The crystal's structure or ground state is in some doubt; see the notes after the results.", "structure": {"cell": {"a": 4.794, "b": 4.795, "c": 12.182, "beta": 91.4}, "sites": [["Sr", "2e", 0.2305, 0.25, 0.2513], ["Mg", "2e", 0.2853, 0.25, 0.8639], ["Mg", "2e", 0.7488, 0.25, 0.5], ["Sn", "2e", 0.2573, 0.25, 0.6379], ["Sn", "2e", 0.7869, 0.25, 1.0001]], "relaxed_in": "r²SCAN", "starting_structure": "a guess, made by putting other elements into another crystal's structure, and relaxing or resizing it with learned potentials"}, "values": {"filled_shells": {"Sn 5s": {"electrons_per_atom": 1.7, "centre_eV": -7.41, "lower_mark_eV": -9.1, "upper_mark_eV": -3.6}, "Sn 5p": {"electrons_per_atom": 4.0, "centre_eV": -2.23, "lower_mark_eV": -4.6, "upper_mark_eV": -0.7}}, "states_at_the_fermi_level_per_eV_per_atom": 0.13, "mean_states_per_eV_per_atom_in_ranges_from_the_fermi_level": {"−1.5 to 0 eV": 0.42, "−0.3 to 0 eV": 0.15, "0 to 0.3 eV": 0.11, "0 to 1.5 eV": 0.3}, "shares_at_the_fermi_level_percent": {"Sn 5p": 75, "Sr 4d": 13, "Sn 5s": 5, "the rest": 6}, "states_at_the_fermi_level_per_eV_per_atom_of_its_element": {"Sr 4d": 0.084, "Sn 5s": 0.017, "Sn 5p": 0.24}}, "ground_state": {"method": "r²SCAN", "program": "our DFT code", "energy_above_hull_meV_per_atom": 12, "magnetic_order": "none"}, "notes_on_the_results": {"notes": ["Within 1.5 eV of the Fermi level the density of states, per eV and atom and averaged over about 0.1 eV, is highest (0.72) at −1.45 eV. Within 1.5 eV of the Fermi level it is lowest (0.089) at +0.15 eV.", "The remaining notes are on the crystal's structure and ground state.", "The crystal lies 12 meV per atom above another structure of this formula, one from OQMD in space group I4/mmm."]}, "run_times": {"this_property": ["Our DFT code, r²SCAN single point with density of states, 2 runs (10 atoms, 192 k-points, 1,176-point k-mesh for the density of states): 44 to 53 s each on 16 vCPUs (Intel Xeon).", "Of these, the runs added for the analysis of the shells (methods run: r²SCAN) used 12 vCPU-minutes.", "Of these, the runs added for the analysis of the Fermi level (methods run: r²SCAN) used 14 vCPU-minutes.", "A calculation may also rest on runs that weren't added for it."]}}